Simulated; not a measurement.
{"formula": "CePt2Ge2", "space_group": "P4/nmm", "property": "altermagnetism and spin splitting", "method": {"name": "r²SCAN", "program": "dft", "known_error": "Its classing of a given order agreed with a second analysis for all 137 antiferromagnets in our tests, so it is as sure as the calculated order and structure."}, "notes": ["The values leave out spin–orbit coupling.", "The remaining notes are on the crystal's structure and ground state.", "A real form can lie above another if it is made at high pressure or temperature. DFT can also misrank two forms, as r²SCAN puts rutile above anatase, and hcp Co above bcc.", "r²SCAN leaves the 4f electron of trivalent Ce at the Fermi level, which can make an insulator a metal. A partly filled 4f shell has several states in r²SCAN, and a calculation can end in one that is up to 0.1 eV per atom above the lowest.", "r²SCAN can give a metal moments that are too large, or that the real one lacks, and can choose the wrong order."], "caution": "The crystal's structure or ground state is in some doubt; see the notes after the results.", "structure": {"origin_choice": 2, "cell": {"a": 4.399, "c": 9.873}, "sites": [["Ce", "2c", 0.25, 0.25, 0.2548], ["Pt", "2a", 0.75, 0.25, 0], ["Pt", "2c", 0.25, 0.25, 0.6215], ["Ge", "2b", 0.75, 0.25, 0.5], ["Ge", "2c", 0.25, 0.25, 0.8713]], "relaxed_in": "r²SCAN", "starting_structure": "a calculated one from the Materials Project"}, "values": {"is_altermagnet": false, "largest_spin_moment_within_a_sphere_μB": 0.95}, "ground_state": {"method": "r²SCAN", "program": "dft", "energy_above_hull_meV_per_atom": 11, "magnetic_order": "antiferromagnetic"}, "notes_on_the_results": {"notes": ["In the calculated order, spins are opposed in all of the Ce–Ce pairs at 4.40 Å and in half at 5.76 Å. The real crystal's pattern can be another.", "It isn't an altermagnet, since a translation takes one spin's atoms to the other's, which makes the two spins' bands the same at every k-point. None of the orders that were searched is one.", "The remaining notes are on the crystal's structure and ground state.", "The crystal lies 11 meV per atom above another structure of this formula, one built by analogy with a form of LaPt₂Ge₂, in space group P2_1/c.", "Spin–orbit coupling takes the ground state's density of states at the Fermi level from 0.59 to 0.19 per eV per atom. So large a change may come from a sharp peak, and is then unreliable."]}}